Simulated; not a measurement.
{"series": "A metal's adatom takes a ligand from the terrace and desorbs (the metal and its face: Ti on Ti(0001); the atoms of that element that it already has: 1; its other ligands, which are O atoms: 0; the atoms of that element on the cell's terrace: 4)", "what_changes": "the element that it takes", "about": "These values are gathered from the members' own records, and the series may have further members that aren't given here. A pair of members is compared in the methods that have both. The methods disagree on it if two put it in opposite orders, each by more than any stated margin, and it's otherwise too close to tell if one is within that margin. Signs are counted likewise. A percentage is null where the mean size is within the margin. Agreement between methods doesn't show that they're right.", "quantities": [{"quantity": "the barrier to the ligand's uptake, from the lowest earlier minimum, in eV", "methods_and_checks": ["Plane-wave PAW DFT on slabs in the DFT code, with no zero-point terms. A learned potential proposed the structures, r²SCAN+rVV10 converged them, and any other method is a single point on those. This sort of step hasn't been checked against measurements. In a related check of 14 measured bonds of H, O, Cl and I atoms to metals, r²SCAN+rVV10 overbound by a mean 12% (28% in the four with a halogen), where RPBE erred by 5%. The methods' agreement is therefore also counted without them. Each member's path starts from just one arrangement. So a difference of several tenths of an eV, or as much as a barrier itself, may only reflect the side from which the ligand comes, or a missed path."]}, {"quantity": "the reaction energy of the ligand's uptake, to the lowest adsorbed product found, in eV"}, {"quantity": "the desorption energy of the lowest adsorbed product found, in eV"}, {"quantity": "the reaction energy, to the product in the gas, in eV", "methods_and_checks": ["Plane-wave PAW DFT on slabs in the DFT code, with no zero-point terms. A learned potential proposed the structures, r²SCAN+rVV10 converged them, and any other method is a single point on those. This sort of step hasn't been checked against measurements. In a related check of 14 measured bonds of H, O, Cl and I atoms to metals, r²SCAN+rVV10 overbound by a mean 12% (28% in the four with a halogen), where RPBE erred by 5%. The methods' agreement is therefore also counted without them."], "agreement": {"margin": 0.03, "all methods but RPBE": {"on_each_pair's_order": {"agree": 6, "disagree": 0}}, "all methods": {"on_each_pair's_order": {"agree": 5, "disagree": 1}}, "rev-vdW-DF2 against r²SCAN+rVV10": {"on_each_pair's_order": {"agree": 6, "disagree": 0}, "mean_difference": 0.262, "mean_absolute_difference_as_percent_of_the_mean_size": 5.5}, "RPBE against r²SCAN+rVV10": {"on_each_pair's_order": {"agree": 5, "disagree": 1}, "mean_difference": -1.23, "mean_absolute_difference_as_percent_of_the_mean_size": 25.8}}}]}